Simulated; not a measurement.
{"formula": "HgSe", "space_group": "P6_3mc", "property": "electric field gradients and quadrupole couplings", "method": {"name": "r²SCAN+rVV10", "program": "dft", "known_error": "These runs use's own PAW data, which differ from the ground state's."}, "notes": ["The gradients are for atoms at rest. Vzz is the tensor's principal value of largest size. A coupling is the size of eQVzz/h, for the isotope's tabulated quadrupole moment Q (Stone, IAEA, INDC(NDS)-0833, 2021).", "Spin–orbit coupling is left out, which can move the gradients at and beside Hg. In our tests it moved some heavy elements' by next to nothing, and Bi's in Bi₂Se₃ by over half.", "We haven't compared a gradient at Hg with measurement, so the known error doesn't cover it."], "caution": "Some of these results are doubtful; see the notes after them.", "values": {"sites": {"Hg": {"Vzz_1e21_V_per_m2": 0.6, "asymmetry": 0.0, "Vzz_axis": "along c (towards a neighbouring Se)", "isotope": "201Hg", "quadrupole_coupling_size_MHz": 5.59, "highest_NQR_line_MHz": 2.79}, "Se": {"Vzz_1e21_V_per_m2": 0.2, "asymmetry": 0.0}}}, "structure": {"cell": {"a": 4.343, "c": 7.109}, "sites": [["Hg", "2b", "1/3", "2/3", 0], ["Se", "2b", "1/3", "2/3", 0.3753]], "relaxed_in": "r²SCAN+rVV10", "starting_structure": "a calculated one from the Open Quantum Materials Database"}, "ground_state": {"method": "r²SCAN+rVV10", "program": "dft", "energy_above_hull_meV_per_atom": 29, "magnetic_order": "none"}, "notes_on_the_results": {"notes": ["At Se, a coarser mesh of k-points may change the gradient by up to a quarter, or by 0.04 × 10²¹ V/m² where it is small.", "The remaining notes are on the crystal's structure and ground state.", "The crystal lies 29 meV per atom above another structure of this formula, one from the Materials Project in space group P3_221.", "The ground state's bands, in r²SCAN+rVV10, touch or overlap only slightly, and that functional can close a real gap."]}, "run_times": {"this_property": ["r²SCAN+rVV10 single point with electric field gradients (4 atoms, 10,816 k-points): 1.7 min on 4 vCPUs (Intel Xeon).", "r²SCAN+rVV10 single point with electric field gradients on a coarser k-mesh as a check (4 atoms, 4,332 k-points): 58 s on 4 vCPUs (Intel Xeon).", "Together these used 11 vCPU-minutes."]}}